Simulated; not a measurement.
{"formula": "CrZrF6", "space_group": "I4/mmm", "property": "quasiparticle band gap", "method": {"name": "G₀W₀ from r²SCAN, without phonons or spin–orbit coupling, but for the values that name the coupling", "program": "VASP 6.6.1", "known_error": "In our tests on 16 magnetic insulators of 3d metals, G₀W₀ from r²SCAN missed the measured gap, mostly an optical one, by 0.35 eV on average and by 1.1 at worst, and was usually too narrow."}, "notes": ["The d orbitals of Cr are filled as in the ground state, but neither r²SCAN nor G₀W₀ has a U.", "Whether the gap is direct is judged in the zone of the magnetic cell, which is twice as large as the crystal's primitive cell and folds its bands.", "Excitations within a partly filled d shell can absorb light far below this gap.", "VASP gives the quasiparticle levels, in the ground state's magnetic order, and our own scripts extrapolate them in k-points and basis and interpolate them between k-points.", "The remaining notes are on the crystal's structure and ground state.", "r²SCAN+U can choose the wrong magnetic order, or give one to a crystal that really has none.", "With a U, an order of the d orbitals can distort a crystal far more than it really does."], "caution": "The crystal's structure or ground state is in some doubt; see the notes after the results.", "structure": {"cell": {"a": 5.701, "c": 8.592}, "sites": [["Cr", "2a", 0, 0, 0], ["Zr", "2b", 0, 0, 0.5], ["F", "4e", 0, 0, 0.2689], ["F", "8h", 0.2484, 0.2484, 0]], "relaxed_in": "r²SCAN+U (U = 1 eV on Cr)", "starting_structure": "a calculated one from the Materials Project"}, "values": {"band_gap_eV": 4.93, "gap_type": "indirect, but nearly direct", "least_direct_gap_eV": 5.0, "numerical_error_eV": 0.2, "band_gap_with_spin_orbit_eV": 4.92, "band_gap_in_r²SCAN_eV": 1.13, "quasiparticle_weight_at_valence_top": 0.72, "quasiparticle_weight_at_conduction_bottom": 0.79}, "ground_state": {"method": "r²SCAN+U", "program": "our DFT code", "energy_above_hull_meV_per_atom": 37, "band_gap_eV": 1.77, "magnetic_order": "antiferromagnetic"}, "notes_on_the_results": {"notes": ["By their charge within the atoms' spheres, the states at the top are 81% Cr d, and those at the bottom 55% Zr d and 10% Cr d. In these runs r²SCAN's own gap is 1.13 eV, and these two states lie 1.78 eV apart in it. The electrons' permittivity ε∞, in the RPA on r²SCAN's orbitals, is 2.1 on the finest mesh. The quasiparticles' weights Z are 0.72 at the top and 0.79 at the bottom.", "Convergence: meshes of 2, 8 and 16 k-points, with the screening and the empty bands cut off at 100 eV, put the two edge states 5.16 eV apart. Extrapolating the mesh changes that by −0.01 eV, and extrapolating the basis by −0.22 eV. These steps are numerical, and only their sum is G₀W₀'s gap. The basis's effect was found on a coarse mesh, in the chemical cell with parallel spins, with cutoffs of up to 390 eV, and carried to these states by a fit on their orbitals. The gap's numerical error is about ±0.20 eV, mostly from the basis.", "With spin–orbit coupling and the spins along c, the gap is 4.92 eV. The shifts are those of like states in self-consistent r²SCAN+U, at the edges' k-points and others near them in energy. That run has a U of 4 eV, starts from the collinear filling of the d orbitals, and tries no other.", "The remaining notes are on the crystal's structure and ground state.", "The crystal's relaxation began in space group Fm-3m with 8 atoms in the primitive cell, and didn't keep that symmetry.", "The lowest calculated mixture of competing phases rests on the fitted energy of Cr, with which that metal's compounds are usually off by 0.1 eV for each of its atoms, and seldom by over 0.3. Alloys and other metal-rich compounds of Cr are left out in r²SCAN+U, and one of them might lower the mixture."]}, "run_times": {"this_property": ["Our DFT code, r²SCAN+U single point with band energies (16 atoms, 216 k-points, bands at 2 k-points, spin-polarised): 13 s on 16 vCPUs (AMD EPYC)."]}}